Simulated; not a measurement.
{"series": "AlN with n Y on cation sites, in a cell of 48 formula units, as a film at 0% strain", "what_changes": "the number n", "about": "These values are gathered from the members' own records, and the series may have further members that aren't given here. A pair of members is compared in the methods that have both. The methods disagree on it if two put it in opposite orders, each by more than any stated margin, and it's otherwise too close to tell if one is within that margin. Signs are counted likewise. A percentage is null where the mean size is within the margin. Agreement between methods doesn't show that they're right.", "quantities": [{"quantity": "the wurtzite phase's gap, in eV", "methods_and_checks": ["DFT, from structures that the learned potential PET-MAD proposed. Each semilocal functional has its own relaxations, and any other method is a single point on those of r²SCAN+rVV10. A film is a bulk cell, strained from its own composition's stress-free wurtzite phase. The gap counts a defect's level. The nearest checks against measurements follow. The HSE06 gap, against AlScN, AlBN, AlYN and ZnMgO films: 12% off on 13 values (mark 10%); the changes are 39% off; 7 of 8 go the right way. This missed our marks."], "members": [{"member": "n = 0 (Al48N48)", "r²SCAN+rVV10": 4.89, "r²SCAN": 4.9, "PBEsol": 4.11, "LDA": 4.42, "HSE06": 5.63, "G₀W₀@r²SCAN": 6.42}, {"member": "n = 4 (Al44Y4N48)", "r²SCAN+rVV10": 4.18, "r²SCAN": 4.2, "PBEsol": 3.5, "LDA": 3.72, "HSE06": 4.96}, {"member": "n = 8 (Al40Y8N48)", "r²SCAN+rVV10": 3.88, "r²SCAN": 3.9, "PBEsol": 3.25, "LDA": 3.41, "HSE06": 4.65}, {"member": "n = 16 (Al32Y16N48)", "r²SCAN+rVV10": 3.16, "r²SCAN": 3.19, "PBEsol": 2.68, "LDA": 2.68, "HSE06": 3.91}], "agreement": {"margin": 0.03, "all methods": {"on_each_member's_sign": {"agree": 4, "disagree": 0}, "on_each_pair's_order": {"agree": 6, "disagree": 0}}, "r²SCAN against r²SCAN+rVV10": {"on_each_member's_sign": {"agree": 4, "disagree": 0}, "on_each_pair's_order": {"agree": 6, "disagree": 0}, "mean_difference": 0.02, "mean_absolute_difference_as_percent_of_the_mean_size": 0.5, "mean_absolute_difference_in_changes_between_members_as_percent_of_their_mean_size": 1.1}, "PBEsol against r²SCAN+rVV10": {"on_each_member's_sign": {"agree": 4, "disagree": 0}, "on_each_pair's_order": {"agree": 6, "disagree": 0}, "mean_difference": -0.642, "mean_absolute_difference_as_percent_of_the_mean_size": 16.0, "mean_absolute_difference_in_changes_between_members_as_percent_of_their_mean_size": 17.3}, "LDA against r²SCAN+rVV10": {"on_each_member's_sign": {"agree": 4, "disagree": 0}, "on_each_pair's_order": {"agree": 6, "disagree": 0}, "mean_difference": -0.47, "mean_absolute_difference_as_percent_of_the_mean_size": 11.7, "mean_absolute_difference_in_changes_between_members_as_percent_of_their_mean_size": 1.1}, "HSE06 against r²SCAN+rVV10": {"on_each_member's_sign": {"agree": 4, "disagree": 0}, "on_each_pair's_order": {"agree": 6, "disagree": 0}, "mean_difference": 0.76, "mean_absolute_difference_as_percent_of_the_mean_size": 18.9, "mean_absolute_difference_in_changes_between_members_as_percent_of_their_mean_size": 2.6}}}, {"quantity": "the barrier to uniform reversal by the layered hexagonal structure, in meV per formula unit", "methods_and_checks": ["DFT, from structures that the learned potential PET-MAD proposed. Each semilocal functional has its own relaxations, and any other method is a single point on those of r²SCAN+rVV10. A film is a bulk cell, strained from its own composition's stress-free wurtzite phase. A barrier is its top over the starting state, so it leaves out the larger climb from any lower structure on the way. Barriers have no measured values. The nearest checks against measurements follow, for r²SCAN+rVV10. The steepest slope of a uniform reversal's energy against its polarisation, in stress-free cells, against alloy films' coercive fields: 4.0 times as large on 9 values (mark 50%). This missed our marks. In clamped AlScN it's 6 times. Films switch by nuclei and moving walls. That slope's relative changes, against those of coercive fields: the changes are 39% off; 12 of 14 go the right way. This met our marks."], "members": [{"member": "n = 0 (Al48N48)", "r²SCAN+rVV10": 434.9, "r²SCAN": 440.3, "PBEsol": 397.0, "LDA": 405.3, "HSE06": 431.1, "RPA@r²SCAN": 435.8}, {"member": "n = 4 (Al44Y4N48)", "r²SCAN+rVV10": 408.0, "r²SCAN": 412.1, "PBEsol": 366.5, "LDA": 374.9, "HSE06": 401.5}, {"member": "n = 8 (Al40Y8N48)", "r²SCAN+rVV10": 399.2, "r²SCAN": 402.1, "PBEsol": 355.3, "LDA": 364.3, "HSE06": 390.7}, {"member": "n = 16 (Al32Y16N48)", "r²SCAN+rVV10": 333.3, "r²SCAN": 333.4, "PBEsol": 295.8, "LDA": 305.2, "HSE06": 324.4}], "agreement": {"margin": 2.0, "all methods": {"on_each_member's_sign": {"agree": 4, "disagree": 0}, "on_each_pair's_order": {"agree": 6, "disagree": 0}}, "r²SCAN against r²SCAN+rVV10": {"on_each_member's_sign": {"agree": 4, "disagree": 0}, "on_each_pair's_order": {"agree": 6, "disagree": 0}, "mean_difference": 3.13, "mean_absolute_difference_as_percent_of_the_mean_size": 0.8, "mean_absolute_difference_in_changes_between_members_as_percent_of_their_mean_size": 5.5}, "PBEsol against r²SCAN+rVV10": {"on_each_member's_sign": {"agree": 4, "disagree": 0}, "on_each_pair's_order": {"agree": 6, "disagree": 0}, "mean_difference": -40.2, "mean_absolute_difference_as_percent_of_the_mean_size": 10.2, "mean_absolute_difference_in_changes_between_members_as_percent_of_their_mean_size": 7.3}, "LDA against r²SCAN+rVV10": {"on_each_member's_sign": {"agree": 4, "disagree": 0}, "on_each_pair's_order": {"agree": 6, "disagree": 0}, "mean_difference": -31.4, "mean_absolute_difference_as_percent_of_the_mean_size": 8.0, "mean_absolute_difference_in_changes_between_members_as_percent_of_their_mean_size": 7.6}, "HSE06 against r²SCAN+rVV10": {"on_each_member's_sign": {"agree": 4, "disagree": 0}, "on_each_pair's_order": {"agree": 6, "disagree": 0}, "mean_difference": -6.92, "mean_absolute_difference_as_percent_of_the_mean_size": 1.8, "mean_absolute_difference_in_changes_between_members_as_percent_of_their_mean_size": 5.5}}}, {"quantity": "the barrier on the lowest free path found, in meV per formula unit", "methods_and_checks": ["DFT, from structures that the learned potential PET-MAD proposed. Each semilocal functional has its own relaxations, and any other method is a single point on those of r²SCAN+rVV10. A film is a bulk cell, strained from its own composition's stress-free wurtzite phase. A barrier is its top over the starting state, so it leaves out the larger climb from any lower structure on the way. On a free path the rows of atoms needn't reverse in step, so its barrier depends on the cell's size. The main method is r²SCAN+rVV10. The other methods have only the saddle that is highest in the main one. Barriers have no measured values. The nearest checks against measurements follow, for r²SCAN+rVV10. The steepest slope of a uniform reversal's energy against its polarisation, in stress-free cells, against alloy films' coercive fields: 4.0 times as large on 9 values (mark 50%). This missed our marks. In clamped AlScN it's 6 times. Films switch by nuclei and moving walls. That slope's relative changes, against those of coercive fields: the changes are 39% off; 12 of 14 go the right way. This met our marks."], "members": [{"member": "n = 0 (Al48N48)", "r²SCAN+rVV10": 95.9, "r²SCAN": 92.2, "PBEsol": 93.6, "LDA": 97.3, "HSE06": 93.0}, {"member": "n = 4 (Al44Y4N48)", "r²SCAN+rVV10": 74.8, "r²SCAN": 71.2, "PBEsol": 73.8, "LDA": 76.8, "HSE06": 71.7}, {"member": "n = 8 (Al40Y8N48)", "r²SCAN+rVV10": 60.7, "r²SCAN": 56.4, "PBEsol": 61.3, "LDA": 64.3, "HSE06": 56.1}, {"member": "n = 16 (Al32Y16N48)", "r²SCAN+rVV10": 27.7, "r²SCAN": 23.8, "PBEsol": 29.4, "LDA": 31.7, "HSE06": 22.8}], "agreement": {"margin": 2.0, "all methods": {"on_each_member's_sign": {"agree": 4, "disagree": 0}, "on_each_pair's_order": {"agree": 6, "disagree": 0}}, "r²SCAN against r²SCAN+rVV10": {"on_each_member's_sign": {"agree": 4, "disagree": 0}, "on_each_pair's_order": {"agree": 6, "disagree": 0}, "mean_difference": -3.88, "mean_absolute_difference_as_percent_of_the_mean_size": 6.0, "mean_absolute_difference_in_changes_between_members_as_percent_of_their_mean_size": 1.1}, "PBEsol against r²SCAN+rVV10": {"on_each_member's_sign": {"agree": 4, "disagree": 0}, "on_each_pair's_order": {"agree": 6, "disagree": 0}, "mean_difference": -0.25, "mean_absolute_difference_as_percent_of_the_mean_size": 2.2, "mean_absolute_difference_in_changes_between_members_as_percent_of_their_mean_size": 6.2}, "LDA against r²SCAN+rVV10": {"on_each_member's_sign": {"agree": 4, "disagree": 0}, "on_each_pair's_order": {"agree": 6, "disagree": 0}, "mean_difference": 2.75, "mean_absolute_difference_as_percent_of_the_mean_size": 4.2, "mean_absolute_difference_in_changes_between_members_as_percent_of_their_mean_size": 4.3}, "HSE06 against r²SCAN+rVV10": {"on_each_member's_sign": {"agree": 4, "disagree": 0}, "on_each_pair's_order": {"agree": 6, "disagree": 0}, "mean_difference": -3.88, "mean_absolute_difference_as_percent_of_the_mean_size": 6.0, "mean_absolute_difference_in_changes_between_members_as_percent_of_their_mean_size": 3.4}}}, {"quantity": "the polarisation that reverses by the layered hexagonal structure, in μC/cm²", "methods_and_checks": ["DFT, from structures that the learned potential PET-MAD proposed. Each semilocal functional has its own relaxations, and any other method is a single point on those of r²SCAN+rVV10. A film is a bulk cell, strained from its own composition's stress-free wurtzite phase. The nearest checks against measurements follow, for r²SCAN+rVV10. The polarisation, against the remanent one of AlScN, AlBN, AlYN, AlGdN, GaScN and ZnMgO films: 7% off on 15 values (mark 10%); the changes are 37% off; 6 of 6 go the right way. This met our marks."], "members": [{"member": "n = 0 (Al48N48)", "r²SCAN+rVV10": 134.9, "r²SCAN": 134.7, "PBEsol": 133.8, "LDA": 136.0}, {"member": "n = 4 (Al44Y4N48)", "r²SCAN+rVV10": 126.9, "r²SCAN": 126.7, "PBEsol": 125.7, "LDA": 127.7}, {"member": "n = 8 (Al40Y8N48)", "r²SCAN+rVV10": 120.2, "r²SCAN": 120.1, "PBEsol": 119.0, "LDA": 120.7}, {"member": "n = 16 (Al32Y16N48)", "r²SCAN+rVV10": 105.7, "r²SCAN": 105.8, "PBEsol": 104.3, "LDA": 105.7}], "agreement": {"margin": 0.3, "all methods": {"on_each_member's_sign": {"agree": 4, "disagree": 0}, "on_each_pair's_order": {"agree": 6, "disagree": 0}}, "r²SCAN against r²SCAN+rVV10": {"on_each_member's_sign": {"agree": 4, "disagree": 0}, "on_each_pair's_order": {"agree": 6, "disagree": 0}, "mean_difference": -0.1, "mean_absolute_difference_as_percent_of_the_mean_size": 0.1, "mean_absolute_difference_in_changes_between_members_as_percent_of_their_mean_size": 1.1}, "PBEsol against r²SCAN+rVV10": {"on_each_member's_sign": {"agree": 4, "disagree": 0}, "on_each_pair's_order": {"agree": 6, "disagree": 0}, "mean_difference": -1.23, "mean_absolute_difference_as_percent_of_the_mean_size": 1.0, "mean_absolute_difference_in_changes_between_members_as_percent_of_their_mean_size": 1.0}, "LDA against r²SCAN+rVV10": {"on_each_member's_sign": {"agree": 4, "disagree": 0}, "on_each_pair's_order": {"agree": 6, "disagree": 0}, "mean_difference": 0.6, "mean_absolute_difference_as_percent_of_the_mean_size": 0.5, "mean_absolute_difference_in_changes_between_members_as_percent_of_their_mean_size": 3.8}}}]}